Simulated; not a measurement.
{"formula": "FrZnAmTe3", "space_group": "Cmcm", "property": "orbital make-up of the electronic states", "method": {"name": "r²SCAN+rVV10, with Löwdin's projections of the states", "program": "our DFT code", "known_error": "In our tests on 61 crystals, our DFT code and VASP agreed within 0.05 eV on a centre and 1 point on a share nine times in ten, but another choice of orbitals often changes a share by 10 to 60% of itself, and typically moves a centre by 0.1 eV, or by 0.3 for an early metal's d and 0.7 for a metal's p."}, "notes": ["Our DFT code projects the states on free atoms' orbitals, made orthogonal by Löwdin's method, and our own script averages over energy, so counts and shares are approximate.", "A shell's centre is the mean energy of the middle 80% of its filled states, over all its element's atoms, and its marks are the means around their 10% and 90% points. Its count includes its share of the bonds, so a formally empty shell has one too.", "In our tests against measurement (in arXiv:1505.05245 and arXiv:2007.11150), r²SCAN put the d states of Zn and Cd 1.6 to 3.2 eV too high.", "Energies are from the Fermi level, and states are counted down to −12 eV, or −17 for Zn 3d, Am 6d, Te 5s and Te 5p. A shell may have gaps between its marks, so its centre is a mean and needn't be a level. Weight in a distant band can pull a mark far out, and the centre too.", "In reality the 5f states of Am are much changed by spin–orbit coupling and by correlation, which are left out, so their figures are only a rough guide.", "Densities of states are of both spins, and are converged to about 5%, except beside narrow peaks and in dips. Those at the Fermi level are averaged over about 0.1 eV, so beside a steep edge they take in its tail.", "The empty d shell of Fr isn't projected on, though those of Ca, Sr and Ba are. So the other atoms' figures take in part of that weight, and can read up to about a fifth higher than they would beside one of those three.", "The rest of the states lies in shells that aren't named, such as most elements' outer s, or in no orbital, as between the atoms. Most metals' empty p shells aren't projected on, so their neighbours' counts and shares take in part of that weight.", "The d shell of Am is wide enough to take in part of the neighbours' states, so its weight in the filled states and at the Fermi level can be too high.", "These states are calculated without spin–orbit coupling, which would split Te 5p.", "The remaining notes are on the crystal's structure and ground state.", "Nearly all the compounds of Am and Fr from which the hull is built are copies of like elements' compounds, so a missing competing phase is likelier than usual.", "A partly filled 5f shell has several states in r²SCAN, and a calculation can end in one that is up to 0.1 eV per atom above the lowest, with another gap and another ranking of the magnetic orders. In our tests, r²SCAN's volumes for metals with moments on americium ran from 4 to 15% too large. In our tests against measurement, r²SCAN bound trivalent americium too weakly, by about 0.8 eV for each Am atom, and tetravalent by 0.4. So it can make americium divalent where it really isn't.", "The ground state's moments on americium are the spins alone, without the orbital moments that spin–orbit coupling brings. In trivalent americium, the usual kind, the orbital moment cancels the spin, so americium may really have no moment.", "DFT can miss strong correlation in the 5f bands of americium, so the real states at the Fermi level may be quite different.", "r²SCAN+rVV10 can give a metal moments that are too large, or that the real one lacks, and can choose the wrong order."], "caution": "The crystal's structure or ground state is in some doubt; see the notes after the results.", "values": {"filled_shells": {"Zn 3d": {"electrons_per_atom": 10.0, "centre_eV": -7.06, "lower_mark_eV": -7.2, "upper_mark_eV": -7.0}, "Am 6d": {"electrons_per_atom": 2.1, "centre_eV": null, "lower_mark_eV": null, "upper_mark_eV": -1.3}, "Am 5f": {"electrons_per_atom": 6.6, "centre_eV": -0.72, "lower_mark_eV": -1.5, "upper_mark_eV": -0.3}, "Te 5s": {"electrons_per_atom": 1.7, "centre_eV": -10.68, "lower_mark_eV": -11.2, "upper_mark_eV": -8.4}, "Te 5p": {"electrons_per_atom": 4.7, "centre_eV": -1.99, "lower_mark_eV": -3.8, "upper_mark_eV": -0.9}}, "states_at_the_fermi_level_per_eV_per_atom": 0.41, "mean_states_per_eV_per_atom_in_ranges_from_the_fermi_level": {"−1.5 to 0 eV": 1.2, "−0.3 to 0 eV": 0.56, "0 to 0.3 eV": 0.42, "0 to 1.5 eV": 0.11}, "shares_at_the_fermi_level_percent": {"Am 5f": 62, "Te 5p": 33, "Am 6d": 3, "the rest": 2}, "states_at_the_fermi_level_per_eV_per_atom_of_its_element": {"Zn 3d": 0.006, "Am 6d": 0.07, "Am 5f": 1.5, "Te 5s": 0.003, "Te 5p": 0.27}}, "structure": {"cell": {"a": 4.454, "b": 16.916, "c": 11.926}, "sites": [["Fr", "4c", 0, 0.259, 0.25], ["Zn", "4c", 0, 0.5407, 0.25], ["Am", "4a", 0, 0, 0], ["Te", "4c", 0, 0.9456, 0.25], ["Te", "8f", 0, 0.3772, 0.5614]], "relaxed_in": "r²SCAN+rVV10", "starting_structure": "a guess, made by putting other elements into another crystal's structure, with its cell estimated from like compounds, by learned potentials and a fit to DFT's volumes"}, "ground_state": {"method": "r²SCAN+rVV10", "program": "our DFT code", "energy_above_hull_meV_per_atom": 2, "magnetic_order": "antiferromagnetic", "kind_of_order_is_decided_in_this_method": false}, "notes_on_the_results": {"notes": ["Part of Am 6d lies far down, among the s bands, which pull its lower mark down to −10.7 eV, and can pull its centre too, which comes out at −3.83 eV, so neither is given as a value.", "Within 1.5 eV of the Fermi level the density of states, per eV and atom and averaged over about 0.1 eV, is highest (2.53) at −0.60 eV. It stays above half of that from −0.88 to −0.48 eV. Unaveraged, it is under 0.002, as in a gap or a very light band, from about +0.58 to +1.63 eV.", "The remaining notes are on the crystal's structure and ground state.", "The magnetic order is undecided, since the lowest states are too close to rank with confidence.", "Spin–orbit coupling takes the ground state's density of states at the Fermi level from 0.41 to 0.51 per eV per atom."]}, "run_times": {"this_property": ["Our DFT code, r²SCAN+rVV10 single point with density of states (24 atoms, 72 k-points, 360-point k-mesh for the density of states, spin-polarised): 8.5 min on 16 vCPUs (Intel Xeon)."]}}